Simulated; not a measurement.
{"formula": "LaBiO4", "space_group": "C2/c", "property": "band gap under pressure", "method": {"name": "r²SCAN, from cells of slightly less and more volume with the shape and atoms relaxed, at 0 K", "program": "dft", "known_error": "In our tests of r²SCAN on nine mostly stiff crystals without moments, the gap's dE/d ln V was on average 1.0 eV from the measured one and its dE/dP 7 meV per GPa, though a soft crystal's error per GPa can be many times that."}, "notes": ["The slopes leave out spin–orbit coupling, which can change them.", "The remaining notes are on the crystal's structure and ground state.", "The gap in r²SCAN is typically 20 to 30% too narrow, by our tests."], "structure": {"cell": {"a": 7.433, "b": 11.573, "c": 5.334, "beta": 128.98}, "sites": [["La", "4e", 0, 0.1389, 0.25], ["Bi", "4e", 0, 0.5952, 0.25], ["O", "8f", 0.1592, 0.2881, 0.6629], ["O", "8f", 0.2305, 0.4706, 0.2214]], "relaxed_in": "r²SCAN", "starting_structure": "a calculated one from the Open Quantum Materials Database"}, "values": {"gap_slope_with_pressure_meV_per_GPa": 19.6, "gap_slope_with_log_volume_eV": -2.36, "least_direct_gap_slope_with_log_volume_eV": -2.26, "hydrostatic_bulk_modulus_GPa": 120}, "ground_state": {"method": "r²SCAN", "program": "dft", "energy_above_hull_meV_per_atom": 18, "band_gap_eV": 1.45, "band_gap_with_spin_orbit_eV": 1.48, "magnetic_order": "none"}, "notes_on_the_results": {"notes": ["With 2% less and more volume (steps of 0.02 in ln V), and the shape and atoms relaxed, the pressure changes by +2.50 and −2.29 GPa, which is a bulk modulus of 120 GPa. Each 1% of volume changes a by 0.24%, b by 0.47% and c by 0.22%, and the angles too.", "The r²SCAN gap changes by +47 meV when squeezed and by −47 meV when stretched, so dE/d ln V is −2.36 eV and dE/dP is 19.6 meV per GPa.", "The least direct gap changes by +45 meV when squeezed and by −45 meV when stretched, so its dE/d ln V is −2.26 eV and its dE/dP is 18.8 meV per GPa.", "The remaining notes are on the crystal's structure and ground state.", "The crystal lies 18 meV per atom above another structure of this formula, one from our own calculations in space group P2_1/c."]}, "run_times": {"this_property": ["r²SCAN relaxation in a fixed cell, 7 runs (12 atoms, 224 k-points): from 19 s (3 steps) to 48 s (8 steps) on 16 vCPUs (AMD EPYC), summing to 3.8 min.", "r²SCAN single point with band energies, 3 runs (12 atoms, bands at 68 k-points): from 13 s to 14 s (both of those: 48 k-points) on 4 vCPUs (AMD EPYC), summing to 41 s.", "Together these used 64 vCPU-minutes."]}}